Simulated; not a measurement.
{"formula": "Fr3MnBr5", "space_group": "I4/mcm", "property": "orbital make-up of the electronic states", "method": {"name": "r²SCAN+U+rVV10 (U = 1.7 eV on Mn), with Löwdin's projections of the states", "program": "our DFT code", "known_error": "In our tests on eleven compounds of Cr to Ni, VASP's U, which acts on other orbitals than our DFT code's, gave the d states 1 to 9 points more of the valence edge, in one made the lowest empty state another band's, and moved the d states' centre up by up to 0.4 eV and the anion's p down by up to 0.6 in the five where those were compared, while another choice of orbitals often changes a share by 10 to 60% of itself."}, "notes": ["Our DFT code projects the states on free atoms' orbitals, made orthogonal by Löwdin's method, and our own script averages over energy, so counts and shares are approximate.", "A shell's centre is the mean energy of the middle 80% of its filled states, over all its element's atoms, and its marks are the means around their 10% and 90% points. Its count includes its share of the bonds, so a formally empty shell has one too.", "Energies are from the valence-band top, and states are counted down to −12 eV, or −17 for Br 4p. A shell may have gaps between its marks, so its centre is a mean and needn't be a level. Weight in a distant band can pull a mark far out, and the centre too.", "The U lowers the filled states of the shell that it acts on and raises the empty ones, so these figures depend on its size.", "The shares of the highest filled and the lowest empty state are means over any states that are degenerate with them. Those within 0.3 eV can differ, since a flatter band nearby can outweigh that state.", "These states are calculated without spin–orbit coupling, which would split Br 4p.", "The remaining notes are on the crystal's structure and ground state.", "Nearly all the compounds of Fr from which the hull is built are copies of like elements' compounds, so a missing competing phase is likelier than usual.", "In our tests on five chlorides and bromides, the gap in r²SCAN with a U was up to 1.5 eV too narrow.", "With spin–orbit coupling a gap in r²SCAN+U+rVV10 is usually too narrow, so it needn't be nearer the real one than the gap without.", "r²SCAN+U+rVV10 can choose the wrong magnetic order, or give one to a crystal that really has none."], "caution": "Some of these results are doubtful; see the notes after them.", "values": {"filled_shells": {"Mn 3d": {"electrons_per_atom": 5.2, "centre_eV": -2.92, "lower_mark_eV": -3.6, "upper_mark_eV": -0.6}, "Br 4p": {"electrons_per_atom": 5.7, "centre_eV": -1.26, "lower_mark_eV": -2.8, "upper_mark_eV": -0.2}}, "shares_within_0.3_eV_of_the_valence_band_top_percent": {"Br 4p": 94, "Mn 3d": 3, "the rest": 4}, "shares_within_0.3_eV_of_the_conduction_band_bottom_percent": {"Br 4p": 6, "the rest": 94}, "shares_of_the_highest_filled_state_percent": {"Br 4p": 92, "Mn 3d": 4, "the rest": 4}, "shares_of_the_lowest_empty_state_percent": {"Br 4p": 4, "the rest": 96}, "other_spins_edge_below_the_valence_band_top_eV": 0.06, "other_spins_edge_above_the_conduction_band_bottom_eV": 0.29, "top_and_bottom_have_opposite_spins": false}, "structure": {"cell": {"a": 9.636, "c": 15.607}, "sites": [["Fr", "4a", 0, 0, 0.25], ["Fr", "8h", 0.1563, 0.6563, 0], ["Mn", "4b", 0, 0.5, 0.25], ["Br", "4c", 0, 0, 0], ["Br", "16l", 0.1483, 0.6483, 0.3442]], "relaxed_in": "r²SCAN+U+rVV10 (U = 1.7 eV on Mn)", "starting_structure": "a guess, made by putting other elements into another crystal's structure, with its cell estimated from like compounds, by learned potentials and a fit to DFT's volumes"}, "ground_state": {"method": "r²SCAN+U+rVV10", "program": "our DFT code", "energy_above_hull_meV_per_atom": 16, "magnetic_order": "ferromagnetic", "kind_of_order_is_decided_in_this_method": false}, "notes_on_the_results": {"notes": ["The rest of the states lies in shells that aren't named, such as most elements' outer s, or in no orbital, as between the atoms. At the conduction-band bottom it is so large that the named shells are a poor description. Most metals' empty p shells aren't projected on, so their neighbours' counts and shares take in part of that weight.", "The remaining notes are on the crystal's structure and ground state.", "The magnetic order is undecided, since the lowest states are too close to rank with confidence.", "The gap depends on the order: in r²SCAN+U+rVV10 and on the same k-points, another state, with opposed spins and no net moment, has a gap that is 0.16 eV wider."]}, "run_times": {"this_property": ["Our DFT code, r²SCAN+U+rVV10 single point with density of states (18 atoms, 4×4×4 k-mesh, 7×7×7 k-mesh for the density of states, spin-polarised): 1.8 min on 16 vCPUs (Intel Xeon)."]}}